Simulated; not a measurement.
{"formula": "Ba2Ta5O9", "space_group": "P4/mmm", "property": "Bader charges", "method": {"name": "r²SCAN, with Bader's analysis of the density", "program": "our DFT code", "known_error": "In our tests on over 100 crystals, our DFT code's and VASP's mean charges of an element differed by 0.01 e in the median, and by about 0.3 e at most, in perchlorates, where our DFT code's match a calculation with all the electrons."}, "notes": ["Sites are numbered by element in the order of the structure's list, and are given only where an element's atoms differ by 0.05 e or more.", "A Bader charge is not an oxidation state: in a salt it's usually smaller, and in an alloy it also counts how the atoms share the space.", "Our own script averages the atoms' charges, and gives any maximum of the density on a bond between two like atoms of a non-metal or metalloid to those atoms.", "Electrons between the atoms, as in an electride, count as an atom's unless the density has a maximum there.", "The values leave out spin–orbit coupling."], "structure": {"cell": {"a": 4.171, "c": 12.205}, "sites": [["Ba", "2g", 0, 0, 0.169], ["Ta", "1c", 0.5, 0.5, 0], ["Ta", "2e", 0, 0.5, 0.5], ["Ta", "2h", 0.5, 0.5, 0.3385], ["O", "1b", 0, 0, 0.5], ["O", "2f", 0, 0.5, 0], ["O", "2h", 0.5, 0.5, 0.1612], ["O", "4i", 0, 0.5, 0.3259]], "relaxed_in": "r²SCAN", "starting_structure": "a calculated one from the Open Quantum Materials Database"}, "values": {"mean_charges_e": {"Ba": 1.59, "Ta": 1.81, "O": -1.36}, "charges_of_unlike_sites_e": {"Ta1": 2.75, "Ta2": 1.31, "Ta3": 1.83}, "mean_basin_volumes_Å3": {"Ba": 21.5, "Ta": 12.0, "O": 12.1}}, "ground_state": {"method": "r²SCAN", "program": "our DFT code", "energy_above_hull_meV_per_atom": 15, "magnetic_order": "none"}, "run_times": {"this_property": ["Our DFT code, r²SCAN single point with Bader charges (16 atoms, 432 k-points): 29 s on 4 vCPUs (AMD EPYC)."]}}